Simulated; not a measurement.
{"formula": "AgCd2GaS4", "space_group": "I-42m", "property": "Pockels effect", "method": {"name": "r²SCAN perturbation theory for χ⁽²⁾, the Raman tensors, the Born charges and the vibrations at Γ, in a clamped cell at 0 K and at low optical frequency", "program": "The DFT code, with our own scripts for combining those by Veithen, Gonze and Ghosez's formula", "known_error": "In our tests on three crystals whose gaps in r²SCAN are under 1.5 eV, CdSe's r was 0.9 times the measured one, GaAs's 1.4 times, and CuCl's had the wrong sign."}, "notes": ["r is in Voigt's notation, with x, y and z along a, b and c. Symmetry gives the entries that aren't listed, and all change sign in the inverted crystal.", "Each largest value is over all polarisations of the light and directions of the field. The field's sense, which isn't given, is the one that makes r positive, and its parts' signs follow that.", "A field E changes the refractive index n by −n³rE/2.", "The remaining notes are on the crystal's structure and ground state.", "r²SCAN puts Cu's and Ag's filled d levels too high, so such a compound's gap is typically 0.6 to 1.1 eV too narrow, and can close."], "values": {"largest_r_pm_per_V": 3.45, "largest_n3r_pm_per_V": 48.3, "largest_n3r_over_the_permittivity_along_the_field_pm_per_V": 5.28, "of_the_largest_r": {"light_polarised": "at θ = 54° from z and φ = 45° from x", "field": "at θ = 57° from z and φ = 45° from x", "electrons_part_pm_per_V": 1.78, "ions_part_pm_per_V": 1.68, "clamped_permittivity_along_the_field": 9.15, "vibrations_that_give_most": [{"frequency_cm-1": 210, "part_pm_per_V": 0.57, "kinetic_energy": "82% on S"}, {"frequency_cm-1": 137, "part_pm_per_V": 0.57, "kinetic_energy": "28% on Cd, 28% on Ga, 25% on Ag and 19% on S"}, {"frequency_cm-1": 263, "part_pm_per_V": 0.27, "kinetic_energy": "79% on S and 13% on Cd"}]}, "r_pm_per_V": {"r41": 3.03, "r63": 2.91}, "electrons_parts_pm_per_V": {"r41": 1.55, "r63": 1.51}, "ions_parts_pm_per_V": {"r41": 1.48, "r63": 1.4}, "refractive_indices_for_light_polarised": {"across c": 2.42, "along c": 2.386}}, "structure": {"cell": {"a": 5.829, "c": 11.036}, "sites": [["Ag", "2a", 0, 0, 0], ["Cd", "4d", 0, 0.5, 0.25], ["Ga", "2b", 0, 0, 0.5], ["S", "8i", 0.2292, 0.2292, 0.3834]], "relaxed_in": "r²SCAN", "starting_structure": "a calculated one from the Alexandria database"}, "ground_state": {"method": "r²SCAN", "program": "dft", "energy_above_hull_meV_per_atom": 1, "magnetic_order": "none"}, "notes_on_the_results": {"notes": ["The electrons' response keeps r²SCAN's own gap, which is about 1.5 eV on its k-mesh, though a mesh can miss the band edges. The cell is clamped, as above its acoustic resonances, so the part that a piezoelectric strain adds is left out.", "The product n³r is largest for about the same light and field as r.", "The ratio of n³r to the clamped permittivity along the field is largest for about the same light and field as r."]}, "run_times": {"this_property": ["r²SCAN DFPT Raman tensors and χ⁽²⁾ with their ground state (8 atoms, 4×4×4 k-mesh, 8×8×8 k-mesh for the density and further k-points of its own for the field's response): 4.1 min on 16 vCPUs (AMD EPYC).", "r²SCAN DFPT Γ-point phonons, permittivity and Born charges with their ground state (8 atoms, 147 k-points, further k-points of its own for the field's response): 43 s on 16 vCPUs (AMD EPYC).", "Together these used 77 vCPU-minutes."]}}